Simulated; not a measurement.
{"conductor": "NiAl (CsCl type)", "space_group": "Pm-3m (221)", "shape": "a free-standing (110) film", "atoms_in_the_bare_cut's_repeat": "Al6Ni6", "cover_on_the_upper_face": "H", "nominal_thickness_nm_at_r²SCAN's_lattice": 1.21, "series": ["The (110) films of NiAl (CsCl type), with H on the upper face", "Covers on the 1.21 nm (110) film of NiAl (CsCl type)"], "about": "The ballistic conductance counts the channels that are open along the current, with the atoms at rest. It's the most that this perfect periodic structure could pass, with ideal contacts, and isn't a resistivity: a real line conducts far less once it's longer than a mean free path, and roughness can scatter its surface's states most.", "method": "Plane-wave PAW DFT in VASP, in r²SCAN, PBEsol and RPBE, at 450 eV, with the datasets H, Al and Ni, about 13 Å of vacuum and no dipole correction. The structure is r²SCAN's, and in PBEsol and RPBE it's scaled evenly to that method's own bulk volume, without being relaxed again. The self-consistent run, which gives the work function, has a Gaussian smearing of 0.06 eV, and k-points that span 60 Å or more. In its fixed potential we took the bands and their slopes at 1624 k-points in r²SCAN, on a mesh that is 3 times as fine near the Fermi level. Our own script then continued each level linearly across its cell of that mesh, found the chemical potential at 300 K, and averaged the number of open channels over the electrons' energies. The bulk's values are calculated likewise, along the same direction. The nominal thickness is that of a layer that holds the conductor's atoms at the bulk's mean volume for an atom. The adsorption energy is over the bare film and half of a molecule of H2, at 0 K and with no zero-point energy, so a negative one binds. 1 fΩ m² is 10⁻¹⁵ Ω m², and one quantum is 77.5 µS.", "structure_found_by": "It's a flat cut through the crystal. It keeps r²SCAN's bulk lattice along its plane, in the shortest repeat. PBEsol relaxed all its atoms, both as cut and from a shaken start with no symmetry. The shaken one ended no lower, to within 5 meV, so r²SCAN then relaxed the other. Longer repeats and other packings weren't searched, so it needn't be the lowest form, and a real film might reconstruct or break up. One H atom in each repeat was then set on the upper face at 6 places in turn, and the whole film was shaken and relaxed in PBEsol. Those ended up to 0.22 eV apart, and r²SCAN relaxed the lowest, in any symmetry that it nearly had and that cost it no energy. It did the same for the next that was over 0.02 eV higher, and this is the lower of the two. Other coverages, other orders and starts beneath the face weren't tried. The cover has one atom in each repeat of the bare film, or 8.6 per nm². It's perfectly ordered, so it changes the bands but scatters nothing. Its atoms lie 2.9 Å apart, in rows that are 4.0 Å apart and run at 0° to [001] and 90° to [1-10]. r²SCAN's relaxation has 0.1 eV of smearing, and k-points that span 40 Å or more. With those it also tried a start with parallel moments and one with mixed signs. No moment of 0.1 μB stayed that lowers the cell by 3 meV, so the final runs start with no spin.", "tests": "Our sums gave free electrons' exact conductance within 1% in one, two and three dimensions, but they can miscount at a node or a small gap, usually upwards, unless the mesh there is very fine. Several metals' bulk conductances are within about 1% of those that a second code, our DFT code, gave by another method, and CoSi's and CuAl2's within 3%. A finer mesh moved most tested bulks' by at most about 1%. In seven films, of Cu, Ru, Mo, NiAl, MoP, CoSi and NbAs, a cutoff of 600 eV, 5 Å more vacuum, denser k-points or a finer mesh for the bands moved r²SCAN's conductance by at most 1.1%, its excess energy by 0.4% and its work function by 0.03 eV (0.7%). ", "lab_check": "The conductance hasn't been checked against measurements. The work functions missed our check, on 24 clean faces of ten elements, in films of 1.5 nm or more, against Derry, Kern and Worth's recommended values (as arXiv:1902.07811 quotes them). On average r²SCAN's were 0.28 eV (5.9%) off, PBEsol's 0.20 eV (4.2%) and RPBE's 0.41 eV (8.7%), mostly too low, where our mark was 5%. Their changes between faces were 38 to 43% off, against a mark of 35%, though about 89% had the right sign.", "results": {"r²SCAN": {"ballistic_conductance_along": {"[001]": {"in_quanta_of_2e2_over_h_per_nm_of_width": 11.9, "per_area_of_the_cross_section_per_fOhm_m2": 0.758, "the_bulk's_per_fOhm_m2": 0.988, "over_the_bulk's": 0.768, "over_the_bare_film's": 0.746, "quanta_with_the_chemical_potential_shifted_by_eV": {"-0.2": 12.9, "-0.1": 12.2, "+0.1": 11.9, "+0.2": 11.6}, "conductivity_over_the_bulk's_if_all_states_had_one_lifetime": 0.596}, "[1-10]": {"in_quanta_of_2e2_over_h_per_nm_of_width": 11.0, "per_area_of_the_cross_section_per_fOhm_m2": 0.699, "the_bulk's_per_fOhm_m2": 1.03, "over_the_bulk's": 0.68, "over_the_bare_film's": 0.795, "quanta_with_the_chemical_potential_shifted_by_eV": {"-0.2": 9.82, "-0.1": 10.3, "+0.1": 11.5, "+0.2": 11.3}, "conductivity_over_the_bulk's_if_all_states_had_one_lifetime": 0.548}}, "density_of_states_at_the_chemical_potential_per_eV_and_atom_of_the_conductor": 0.384, "the_bulk's_density_of_states": 0.391, "mean_of_the_two_faces'_work_functions_eV": 4.58, "adsorption_energy_eV_per_atom": -0.4}, "PBEsol": {"lengths_scaled_by": 1.0003, "ballistic_conductance_along": {"[001]": {"in_quanta_of_2e2_over_h_per_nm_of_width": 12.1, "per_area_of_the_cross_section_per_fOhm_m2": 0.771, "the_bulk's_per_fOhm_m2": 0.995, "over_the_bulk's": 0.775, "over_the_bare_film's": 0.762, "quanta_with_the_chemical_potential_shifted_by_eV": {"-0.2": 13.1, "-0.1": 12.4, "+0.1": 12.1, "+0.2": 11.6}, "conductivity_over_the_bulk's_if_all_states_had_one_lifetime": 0.596}, "[1-10]": {"in_quanta_of_2e2_over_h_per_nm_of_width": 11.4, "per_area_of_the_cross_section_per_fOhm_m2": 0.729, "the_bulk's_per_fOhm_m2": 1.03, "over_the_bulk's": 0.707, "over_the_bare_film's": 0.818, "quanta_with_the_chemical_potential_shifted_by_eV": {"-0.2": 9.97, "-0.1": 10.7, "+0.1": 11.6, "+0.2": 11.6}, "conductivity_over_the_bulk's_if_all_states_had_one_lifetime": 0.57}}, "density_of_states_at_the_chemical_potential_per_eV_and_atom_of_the_conductor": 0.422, "the_bulk's_density_of_states": 0.401, "mean_of_the_two_faces'_work_functions_eV": 4.6, "adsorption_energy_eV_per_atom": -0.51}, "RPBE": {"lengths_scaled_by": 1.0186, "ballistic_conductance_along": {"[001]": {"in_quanta_of_2e2_over_h_per_nm_of_width": 11.9, "per_area_of_the_cross_section_per_fOhm_m2": 0.748, "the_bulk's_per_fOhm_m2": 0.966, "over_the_bulk's": 0.775, "over_the_bare_film's": 0.763, "quanta_with_the_chemical_potential_shifted_by_eV": {"-0.2": 13.0, "-0.1": 12.2, "+0.1": 11.8, "+0.2": 11.3}, "conductivity_over_the_bulk's_if_all_states_had_one_lifetime": 0.594}, "[1-10]": {"in_quanta_of_2e2_over_h_per_nm_of_width": 11.4, "per_area_of_the_cross_section_per_fOhm_m2": 0.712, "the_bulk's_per_fOhm_m2": 0.997, "over_the_bulk's": 0.715, "over_the_bare_film's": 0.814, "quanta_with_the_chemical_potential_shifted_by_eV": {"-0.2": 9.94, "-0.1": 10.6, "+0.1": 11.3, "+0.2": 11.4}, "conductivity_over_the_bulk's_if_all_states_had_one_lifetime": 0.572}}, "density_of_states_at_the_chemical_potential_per_eV_and_atom_of_the_conductor": 0.453, "the_bulk's_density_of_states": 0.425, "mean_of_the_two_faces'_work_functions_eV": 4.42, "adsorption_energy_eV_per_atom": -0.16}}, "agreement_on_the_conductance_per_area": {"[001]": {"range_across_methods_as_percent_of_their_mean": 3, "it_is": "below the bulk's in every method"}, "[1-10]": {"range_across_methods_as_percent_of_their_mean": 4, "it_is": "below the bulk's in every method"}}, "inside_the_film": {"about": "In r²SCAN. The shares of the conductance along [001] weigh each state by its projections on the atoms' spheres, which favour d orbitals.", "layers": 6, "spacings_of_the_top_layers_in_the_bulk_and_here_A": [[2.023, 2.012], [2.023, 2.045], [2.023, 2.027]], "the_cover": {"atoms_per_nm2": 8.6, "height_over_the_conductor's_highest_atom_A": 0.9, "bonds_within_1.25_times_its_shortest_A": {"Ni": [1.7, 1.7]}, "percent_of_the_conductance": 0.3}, "percent_of_the_conductance_by_layer_from_the_top": [["AlNi", 9.8], ["AlNi", 15.5], ["AlNi", 17.7], ["AlNi", 18.1], ["AlNi", 18.3], ["AlNi", 20.4]]}, "structure_in_r²SCAN": {"repeat_A": [[2.8616, 0.0, 0.0], [0.0, 4.0469, 0.0]], "currents'_directions": {"[001]": [1.0, 0.0, 0.0], "[1-10]": [0.0, 1.0, 0.0]}, "atoms_A": [["Al", 1.429, -0.149, 7.455], ["Ni", -0.002, 1.874, 7.625], ["Al", 1.429, 1.874, 9.537], ["Ni", -0.002, -0.149, 9.573], ["Al", 1.429, -0.149, 11.574], ["Ni", -0.002, 1.874, 11.555], ["Al", 1.429, 1.874, 13.612], ["Ni", -0.002, -0.149, 13.571], ["Al", 1.429, -0.149, 15.594], ["Ni", -0.002, 1.874, 15.679], ["Al", 1.429, 1.874, 17.659], ["Ni", -0.002, -0.149, 17.639], ["H", 1.429, 3.898, 18.555]]}, "run_times": ["r²SCAN relaxation of a bulk crystal, in VASP, 2 runs (2 atoms): 11 to 27 s each on 16 vCPUs (AMD EPYC).", "r²SCAN bands of a bulk crystal, in VASP (2 atoms): 209 s on 16 vCPUs (AMD EPYC).", "PBEsol relaxation of a bulk crystal, in VASP, 2 runs (2 atoms): 7 to 8 s each on 16 vCPUs (AMD EPYC).", "PBEsol bands of a bulk crystal, in VASP (2 atoms): 84 s on 16 vCPUs (AMD EPYC).", "RPBE relaxation of a bulk crystal, in VASP, 2 runs (2 atoms): 8 to 10 s each on 16 vCPUs (AMD EPYC).", "RPBE bands of a bulk crystal, in VASP (2 atoms): 85 s on 16 vCPUs (AMD EPYC).", "PBEsol relaxation of a film, in VASP, 10 runs (12 to 13 atoms): 50 to 1,133 s each on 16 vCPUs (AMD EPYC, Intel Xeon).", "r²SCAN relaxation of a film, in VASP, 3 runs (12 to 13 atoms): 218 to 470 s each on 16 vCPUs (AMD EPYC, Intel Xeon).", "r²SCAN single point of a film, in VASP, 7 runs (12 to 13 atoms): 300 to 914 s each on 16 vCPUs (AMD EPYC, Intel Xeon).", "r²SCAN bands of a film, in VASP, 2 runs (12 to 13 atoms): 5,551 to 8,804 s each on 16 vCPUs (AMD EPYC).", "r²SCAN single point of a bulk crystal, in VASP (2 atoms): 75 s on 16 vCPUs (AMD EPYC).", "PBEsol bands of a film, in VASP, 2 runs (12 to 13 atoms): 2,644 to 2,808 s each on 16 vCPUs (AMD EPYC, Intel Xeon).", "PBEsol single point of a bulk crystal, in VASP (2 atoms): 38 s on 16 vCPUs (AMD EPYC).", "RPBE bands of a film, in VASP, 2 runs (12 to 13 atoms): 2,500 to 2,618 s each on 16 vCPUs (AMD EPYC, Intel Xeon).", "RPBE single point of a bulk crystal, in VASP (2 atoms): 42 s on 16 vCPUs (AMD EPYC).", "PBEsol relaxation of a film, in VASP, which ended unfinished (13 atoms): 1,452 s on 16 vCPUs (AMD EPYC).", "r²SCAN relaxation of a molecule, in VASP, 2 runs (2 atoms): 26 to 31 s each on 16 vCPUs (AMD EPYC).", "r²SCAN single point of a molecule, in VASP (2 atoms): 12 s on 16 vCPUs (AMD EPYC).", "PBEsol single point of a film, in VASP (12 atoms): 135 s on 16 vCPUs (Intel Xeon).", "PBEsol relaxation of a molecule, in VASP, 2 runs (2 atoms): 6 to 11 s each on 16 vCPUs (AMD EPYC, Intel Xeon).", "PBEsol single point of a molecule, in VASP (2 atoms): 7 s on 16 vCPUs (AMD EPYC).", "RPBE single point of a film, in VASP (12 atoms): 164 s on 16 vCPUs (AMD EPYC).", "RPBE relaxation of a molecule, in VASP, 2 runs (2 atoms): 6 to 25 s each on 16 vCPUs (AMD EPYC).", "RPBE single point of a molecule, in VASP (2 atoms): 8 s on 16 vCPUs (AMD EPYC)."]}